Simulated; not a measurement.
{"fragment": "Si", "formula": "Si", "face": "Ir(100)", "about": "Part of a network of reactions for the thermal atomic layer deposition of Ir on itself. The slab was cut from the crystal at rev-vdW-DF2's lattice (a = 3.859 Å), and is 7.7 Å thick, with its lowest 60% of atoms held. In rev-vdW-DF2 its surface energy is 22% above that of the lowest face that was tried, (111). In rev-vdW-DF2's tests of this slab with Cl, CO and an adatom, a finer k-mesh than the energies' moved an energy of adsorption by up to 0.009 eV (0.5%), a wider cell (where the site was the same) by 0.02 eV (0.9%), and more held layers by 0.06 eV (3.3%), where the percentages are of those energies' mean size. This face is as it was cut. A real clean Ir(100) takes on a denser, nearly hexagonal top layer, which many adsorbates undo, and which wasn't calculated.", "method": "Plane-wave PAW DFT. rev-vdW-DF2 made the structures and vibrations, from starts that learned potentials proposed, and r²SCAN+rVV10, optB88-vdW and RPBE are single points on those structures. optB88-vdW is close kin to rev-vdW-DF2, so their agreement shows little, and RPBE has no dispersion, so it binds large fragments too weakly. A star marks what is adsorbed. Each fragment is alone in its cell on a clean face, where a film that grows is crowded and rough. Energies are electronic, with no zero-point energy unless they say so. The slab is Ir80, with its lowest 48 atoms held, in a cell of 1.19 nm² by 22.5 Å, with a dipole correction. Its k-mesh is 2×2 shifted for structures and 3×3 shifted for energies, which are extrapolated from a Gaussian smearing of 0.2 eV. Each energy had a search for lower electronic states. rev-vdW-DF2's also tested for a magnet, and the other methods have spin only where it found one. Free molecules and solids were relaxed in rev-vdW-DF2 too, in cells and meshes of their own, and each method has one cutoff for them and the slab. Atoms count as bonded within 1.22 times the sum of their covalent radii plus 0.1 Å, and hollows of different stacking aren't told apart. Wavenumbers are with the slab held still, so by the reduced mass the stretch of a bond to one of its atoms is too low, by up to about half where that atom is much the lighter.", "search": "The learned potential PET-MAD relaxed 32 starts, which were made by docking it at random sites. Another learned potential relaxed 48 more starts. DFT relaxed 1 of the proposed structures.", "known_errors": ["Against 9 binding energies of H, O and small molecules on Ru, Rh and Ir, derived from measurements, the mean absolute error was 0.33 eV (29% of the mean size) in rev-vdW-DF2, 0.49 (43%) in r²SCAN+rVV10, 0.33 (29%) in optB88-vdW and 0.29 (25%) in RPBE. In rev-vdW-DF2, all of them were too strong. RPBE's error is mostly that of NH₃ and two alkanes, which it binds too weakly or not at all. In rev-vdW-DF2, 7 differences between them of over 0.2 eV (0.61 on average) were 25% off, and 100% had the right sign. So rev-vdW-DF2 missed our pass mark (0.2 eV and 25%, with differences under 50% off and 85% right in sign). Trends between faces are barely tested. No measured case had a halogen, a precursor or a large ligand, or was on Mo or a compound.", "No measured case had B, Si, P, a bare cluster or a C–C scission, and the error in an energy of formation grows with each atom.", "A random 75 early fragments were searched again, about three times as hard and from another seed. In rev-vdW-DF2 that found a state over 0.1 eV lower (3% of a mean formation energy) in 6 of them, by at most 0.8 eV. The larger ones among them had had about 50 to 65 starts on PET-MAD, where later ones have 112."], "formation_energy_eV": {"reaction": "SiH4(g) → Si* + 2 H2(g)", "rev-vdW-DF2": -2.47, "r²SCAN+rVV10": -2.67, "optB88-vdW": -2.31, "RPBE": -2.11, "range": "0.56 eV, 23% of their mean size (0.36 eV without RPBE)", "signs": "agree"}, "in_rev-vdW-DF2": {"bonded": "Si to 4 Ir", "bonds_to_the_slab_Å": {"Si1–Ir(s)": [2.41, 2.41, 2.41, 2.41]}, "bader_charge_e": 0.86, "work_function_eV": {"clean": 5.81, "with_it": 5.65}, "d_band_centre_of_the_bonded_atoms_when_clean_eV": -2.02, "largest_move_of_a_slab_atom_Å": 0.07, "wavenumbers_cm-1": "266 267 293", "structure_Å": "Si1 0.00 0.00 1.44; Ir(s) 1.39 -1.39 0.06; Ir(s) 1.39 1.39 0.06; Ir(s) -1.39 -1.39 0.06; Ir(s) -1.39 1.39 0.06"}, "run_times": ["a search for a fragment's poses with the learned potential PET-MAD (81 atoms): 63 s on 16 vCPUs (Intel Xeon).", "relaxations with a learned potential, and not DFT (81 atoms): 6 s on one shared H100.", "rev-vdW-DF2 relaxation of a slab, 2 runs (80 to 81 atoms): 51 to 58 s each on 16 vCPUs (AMD EPYC, Intel Xeon).", "rev-vdW-DF2 single point on a slab, with a search for lower electronic states, 3 runs (80 to 81 atoms): 42 to 701 s each on 16 vCPUs (AMD EPYC, Intel Xeon).", "r²SCAN+rVV10 single point on a slab, with a search for lower electronic states, 2 runs (80 to 81 atoms): 184 to 581 s each on 16 vCPUs (AMD EPYC, Intel Xeon).", "optB88-vdW single point on a slab, with a search for lower electronic states, 2 runs (80 to 81 atoms): 70 to 99 s each on 16 vCPUs (AMD EPYC, Intel Xeon).", "RPBE single point on a slab, with a search for lower electronic states, 2 runs (80 to 81 atoms): 74 to 84 s each on 16 vCPUs (Intel Xeon).", "rev-vdW-DF2 force constants of an adsorbate by finite differences in the DFT code (81 atoms): 322 s on 16 vCPUs (Intel Xeon)."]}